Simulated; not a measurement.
{"formula": "Ag3OF2", "space_group": "Pnma", "property": "Bader charges", "method": {"name": "r²SCAN, with Bader's analysis of the density", "program": "our DFT code", "known_error": "In our tests on over 100 crystals, our DFT code's and VASP's mean charges of an element differed by 0.01 e in the median, and by about 0.3 e at most, in perchlorates, where our DFT code's match a calculation with all the electrons."}, "notes": ["Sites are numbered by element in the order of the structure's list, and are given only where an element's atoms differ by 0.05 e or more.", "A Bader charge is not an oxidation state: in a salt it's usually smaller, and in an alloy it also counts how the atoms share the space.", "Our own script averages the atoms' charges, and gives any maximum of the density on a bond between two like atoms of a non-metal or metalloid to those atoms.", "Electrons between the atoms, as in an electride, count as an atom's unless the density has a maximum there.", "The remaining notes are on the crystal's structure and ground state.", "Without a U, r²SCAN can turn an insulating oxide or halide with moments into a metal.", "r²SCAN can give a metal moments that are too large, or that the real one lacks, and can choose the wrong order."], "values": {"mean_charges_e": {"Ag": 0.81, "O": -0.96, "F": -0.74}, "charges_of_unlike_sites_e": {"Ag1": 0.74, "Ag2": 0.93, "Ag3": 0.77}, "mean_basin_volumes_Å3": {"Ag": 16.1, "O": 11.0, "F": 11.5}}, "structure": {"cell": {"a": 6.591, "b": 4.71, "c": 10.594}, "sites": [["Ag", "4c", 0.1078, 0.25, 0.0901], ["Ag", "4c", 0.136, 0.25, 0.7519], ["Ag", "4c", 0.1822, 0.25, 0.4453], ["O", "4c", 0.3866, 0.25, 0.6144], ["F", "4c", 0.3792, 0.25, 0.9194], ["F", "4c", 0.4325, 0.25, 0.2053]], "relaxed_in": "r²SCAN", "starting_structure": "a calculated one from the Alexandria database"}, "ground_state": {"method": "r²SCAN", "program": "our DFT code", "energy_above_hull_meV_per_atom": 48, "magnetic_order": "antiferromagnetic"}, "run_times": {"this_property": ["Our DFT code, r²SCAN single point with Bader charges (48 atoms, 144 k-points, spin-polarised): 9.1 min on 16 vCPUs (Intel Xeon)."]}}